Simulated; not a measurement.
{"formula": "BaAg7F12", "space_group": "Im-3", "property": "magnetocrystalline anisotropy and orbital moments", "method": {"name": "r²SCAN with spin–orbit coupling, by second variation with a local stand-in for r²SCAN's exchange–correlation kernel in the spins' response", "program": "dft", "known_error": "On 20 ferromagnetic metals in our tests, given their measured structures and orders, it had the measured easy direction for 15 and the anisotropy constant within a factor of two for 10, but another order can reverse its sign."}, "notes": ["These values belong to the calculated collinear order, which may well not be the real one, and another order would have others.", "The finest k-mesh has 125 points, with 170 empty bands and a smearing of 0.1 eV.", "By its cubic symmetry the crystal has no anisotropy of second order.", "An element's sites are numbered as they come in the structure.", "The remaining notes are on the crystal's structure and ground state.", "Without a U, r²SCAN can turn an insulating oxide or halide with moments into a metal.", "r²SCAN can give a metal moments that are too large, or that the real one lacks, and can choose the wrong order."], "caution": "The crystal's structure or ground state is in some doubt; see the notes after the results.", "structure": {"cell": {"a": 8.509}, "sites": [["Ag", "6b", 0, 0.5, 0.5], ["Ag", "8c", 0.25, 0.25, 0.25], ["Ba", "2a", 0, 0, 0], ["F", "24g", 0, 0.1708, 0.2899]], "relaxed_in": "r²SCAN", "starting_structure": "a calculated one from the Open Quantum Materials Database"}, "values": {"anisotropy_constant_MJ_per_m3": null}, "ground_state": {"method": "r²SCAN", "program": "dft", "energy_above_hull_meV_per_atom": 22, "magnetic_order": "ferromagnetic"}, "notes_on_the_results": {"notes": ["None of the figures below is given as a value, since it is an oxide or a halide that comes out as a metal, which is often false and then spoils the anisotropy.", "Spin–orbit coupling is added to the collinear state by second variation. In r²SCAN the spin moments within atomic spheres are Ag1 0.11, Ag2 0.39, F 0.10 μB. The net spin moment gives μ₀M = 0.11 T.", "Orbital moments within atomic spheres, in second variation, with the spins along a, and positive where parallel to the atom's spin: Ag1 0.032; Ag2 0.086; F −0.004 μB.", "The remaining notes are on the crystal's structure and ground state.", "The Ag ions lie on a symmetry axis and, by a rough count from the net moment, may have their d level partly filled. Uniform strains that split it led to no clearly lower state, but no run started from a Jahn–Teller distortion that alternates from ion to ion. So r²SCAN could have missed a gap that needs such a distortion, or an order of the orbitals or charges.", "The ground state's Fermi level lies about 0.6 eV below a gap of about 1.2 eV, with 3 holes between them for every 20 atoms."]}, "run_times": {"this_property": ["r²SCAN single point with force-theorem magnetic anisotropy (20 atoms, 5×5×5 k-mesh, spin-polarised): 42 s on 16 vCPUs (AMD EPYC)."]}}